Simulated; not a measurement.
{"material": "Hf0.5Zr0.5O2 with Al on 6.25% of the cation sites and compensating vacancies on 1.56% of the O sites, as a (001) film at -2% biaxial strain", "series": ["Hf0.5Zr0.5O2 with 2 Al on cation sites and 1 anion vacancy, in a cell of 32 formula units, as a (001) film: the strain changes", "Fluorite oxides with 2 Al on cation sites and 1 anion vacancy, in a cell of 32 formula units, as a (001) film at -2% strain: the host changes", "Hf0.5Zr0.5O2 with 2 X on cation sites and 1 anion vacancy, in a cell of 32 formula units, as a (001) film at -2% strain: the element X changes", "Hf0.5Zr0.5O2 with 2n Al on cation sites and n anion vacancies, in a cell of 32 formula units, as a (001) film at -2% strain: the number n changes"], "method": "Plane-wave PAW DFT in our DFT code, with static nuclei, in a neutral periodic cell of 32 formula units, Hf15Zr15Al2O63. Structures were searched with the learned potential PET-MAD, which also proposed the steps, and relaxed on r²SCAN+rVV10's forces at the k-point (¼, ¼, ¼). Values in r²SCAN, PBEsol and LDA are each relaxed again in that functional, on its own lattice, and HSE06's are single points on the r²SCAN+rVV10 structures. Energies, gaps and charges are taken on four k-points that include Γ, after a search for lower electronic states, which also tries spin in the main method, and in the others if the gap is narrow. A gap is between the last filled and the first empty level there, a defect's included. The smooth cutoff is centred at 570 eV, or 510 eV in HSE06. The film is a bulk cell with no surfaces, whose plane is held at this strain from the same composition's stress-free polar phase (positive is tensile). It can stretch and shear out of that plane. The polar phase's long axis is a, its polar and spacer layers alternate along b, and its polar axis is c. Space groups are those of the pure oxides. The starting state was tested for a plateau by relaxing its atoms further, towards 0.001 eV/Å, and then its cell if they moved, and any fall of over 0.5 meV per formula unit was kept. The reversed states and any minimum on a route weren't tested so. The cations are in one fixed quasi-random arrangement. Coordinations are Hoppe's effective ones, with their weighted bond lengths. The dopants' and vacancies' sites aren't searched again in the reversed state, so it can differ in energy. Uniform reversal is a climbing elastic band on which the rows of anions along c are held in step, as is the ions' net shift along a and b. The atoms are otherwise free. A barrier is its top over the starting state. That top wasn't tested for a second unstable direction, so a lower way may lie beside it. The polarisation is half the charge that a reversal moves along c, by Berry phases. Those phases, and the images' and the reversed state's energies, are at (¼, ¼, ¼). The steepest slope is the field along c at which the band's own path would run downhill throughout. Nothing is relaxed in a field, so it only estimates the intrinsic coercive field. Real films switch by nuclei and moving walls, at lower fields. The free path holds no atoms, and its barrier depends on the cell's size. It was searched with PET-MAD, on which its way between the saddles rests. The other methods have only the saddle that is highest in the main one.", "known_errors": ["The checks against measurements give mean differences, for r²SCAN+rVV10 unless another method is named. Our marks were set beforehand. A value's is in brackets, and changes between compositions or stresses have to be within 50% of their size, with 80% going the right way.", "The polarisation by the tetragonal route, against spontaneous ones inferred from Y-doped HfO2 films: 12% off on 3 values (mark 20%). This met our marks.", "That polarisation, against √3 times the remanent one of (111) HfO2 films with Ce, Y or Zr: 2.1 times as large on 5 values (mark 20%); the changes are 46% off; 2 of 2 go the right way. This missed our marks. A remanent value counts only the part of a film that is polar and switches.", "The steepest slope of a uniform reversal's energy against its polarisation, on the route where it's least, against the coercive fields along c of (111) HfO2 films with Ce, Y or Zr: 7.7 times as large on 5 values (mark 50%). This missed our marks. Films switch by nuclei and moving walls.", "Barriers have no measured values. Other dopants weren't checked, nor the effects of vacancies or strain.", "VASP's r²SCAN+rVV10 differs by 4% on 22 barriers (of 74 meV per formula unit on average).", "In undoped crystals, on 24 barriers (of 106 meV per formula unit on average), the differences from the RPA are 5% for r²SCAN+rVV10, 7% for r²SCAN, 5% for PBEsol, 9% for LDA and 12% for HSE06.", "The free path is searched twice, the second time harder, and the lower sound one is kept. ", "Our DFT code warns that the Berry phases' mesh is coarse, but 2×2×4 k-points changed 15 polarisations by 0.3% at most.", "Another quasi-random arrangement of the dopants changed 48 uniform barriers by 11% on average, and 37 meV per formula unit at most."], "doubts": ["Some of these results are doubtful; see the notes after them."], "starting_state": {"r²SCAN+rVV10": {"a_b_c_A": [5.135, 4.919, 5.114], "angles_deg": [90.3, 90.5, 90.0], "volume_per_cation_site_A3": 32.29, "by_element": {"Al": {"coordination": 5.2, "bond_A": 1.909, "bader_charge_e": 2.6}, "Hf": {"coordination": 6.7, "bond_A": 2.115, "bader_charge_e": 2.72}, "Zr": {"coordination": 6.6, "bond_A": 2.122, "bader_charge_e": 2.68}, "O": {"coordination": 3.3, "bond_A": 2.102, "bader_charge_e": -1.37}}, "mean_anion_shifts_from_fluorite_A": {"tetragonal_along_a": 0.332, "polar_along_c": 0.255, "antipolar_along_c": 0.259}}, "gap_eV": {"r²SCAN+rVV10": 4.14, "HSE06": 5.27}}, "uniform_reversal": {"by the tetragonal structure": {"motion": "The threefold oxygens go back through their fluorite sites, and the same layers end polar.", "barrier_meV_per_formula_unit": {"r²SCAN+rVV10": 61.2, "r²SCAN": 60.6, "PBEsol": 55.6, "LDA": 56.6, "HSE06": 55.8}, "polarisation_uC_per_cm2": {"r²SCAN+rVV10": 51.5, "r²SCAN": 49.8, "PBEsol": 52.1, "LDA": 53.1}, "steepest_slope_as_a_field_there_and_back_MV_per_cm": {"r²SCAN+rVV10": [10.1, 6.3], "r²SCAN": [9.0, 6.6], "PBEsol": [8.9, 5.3], "LDA": [11.1, 7.1]}, "reversed_state's_energy_meV_per_formula_unit": {"r²SCAN+rVV10": 42.3, "r²SCAN": 41.5, "PBEsol": 39.2, "LDA": 42.9}, "r²SCAN+rVV10": {"tetragonal_minimum": "yes", "anions'_mean_travel_against_the_cations_A": 0.516, "effective_charge_of_an_anion_over_that_travel_e": -2.04, "images": {"charge_switched_uC_per_cm2": [0.0, 6.9, 14.1, 20.9, 26.2, 37.2, 47.3, 60.0, 71.9, 82.6, 90.6, 97.5, 102.9], "energy_meV_per_formula_unit": [0.0, 5.8, 17.7, 27.0, 29.2, 21.4, 15.9, 27.6, 51.0, 61.4, 56.1, 48.0, 42.3], "largest_force_left_eV_per_A": 0.03}}, "top": {"r²SCAN+rVV10": {"a_b_c_A": [5.135, 4.919, 5.125], "angles_deg": [89.6, 89.3, 90.0], "volume_per_cation_site_A3": 32.36, "by_element": {"Al": {"coordination": 5.2, "bond_A": 1.922, "bader_charge_e": 2.6}, "Hf": {"coordination": 6.5, "bond_A": 2.107, "bader_charge_e": 2.73}, "Zr": {"coordination": 6.3, "bond_A": 2.111, "bader_charge_e": 2.68}, "O": {"coordination": 3.2, "bond_A": 2.095, "bader_charge_e": -1.37}}, "mean_anion_shifts_from_fluorite_A": {"tetragonal_along_a": 0.307, "polar_along_c": -0.154, "antipolar_along_c": -0.151}}, "gap_eV": {"r²SCAN+rVV10": 4.1, "HSE06": 5.23}}}, "with the layers changing roles": {"motion": "The spacer layers turn polar as the polar ones turn into spacers. Halfway is the Pbcn structure, or the tetragonal one where the antipolar shift vanishes.", "barrier_meV_per_formula_unit": {"r²SCAN+rVV10": 40.4, "r²SCAN": 40.3, "PBEsol": 38.8, "HSE06": 36.7}, "polarisation_uC_per_cm2": {"r²SCAN+rVV10": 47.3, "r²SCAN": 46.0, "PBEsol": 48.1}, "steepest_slope_as_a_field_there_and_back_MV_per_cm": {"r²SCAN+rVV10": [9.2, 4.1], "r²SCAN": [4.9], "PBEsol": [9.1, 3.9]}, "reversed_state's_energy_meV_per_formula_unit": {"r²SCAN+rVV10": 31.3, "r²SCAN": 29.0, "PBEsol": 30.3}, "antipolar_shift_near_halfway_A": {"r²SCAN+rVV10": 0.03, "r²SCAN": 0.03, "PBEsol": 0.03}, "r²SCAN+rVV10": {"anions'_mean_travel_against_the_cations_A": 0.474, "effective_charge_of_an_anion_over_that_travel_e": -2.04, "images": {"charge_switched_uC_per_cm2": [0.0, 5.2, 10.6, 16.3, 22.4, 29.4, 30.5, 42.9, 56.1, 64.5, 72.0, 78.5, 84.3, 89.5, 94.6], "energy_meV_per_formula_unit": [0.0, 3.6, 12.3, 22.8, 31.3, 35.0, 35.0, 29.9, 30.4, 35.2, 39.3, 40.5, 38.1, 33.8, 31.3], "largest_force_left_eV_per_A": 0.07}}, "top": {"r²SCAN+rVV10": {"a_b_c_A": [5.135, 4.919, 5.117], "angles_deg": [90.0, 88.6, 90.0], "volume_per_cation_site_A3": 32.3, "by_element": {"Al": {"coordination": 5.1, "bond_A": 1.892, "bader_charge_e": 2.6}, "Hf": {"coordination": 6.5, "bond_A": 2.111, "bader_charge_e": 2.73}, "Zr": {"coordination": 6.4, "bond_A": 2.118, "bader_charge_e": 2.68}, "O": {"coordination": 3.2, "bond_A": 2.096, "bader_charge_e": -1.37}}, "mean_anion_shifts_from_fluorite_A": {"tetragonal_along_a": 0.297, "polar_along_c": -0.132, "antipolar_along_c": 0.127}, "mean_stress_in_the_plane_GPa": -10.2}, "gap_eV": {"r²SCAN+rVV10": 4.03, "HSE06": 5.15}}}, "across the cation planes": {"motion": "The threefold oxygens go on through a plane of cations, by the Pbcm structure. That moves charge the opposite way to the other two routes.", "barrier_meV_per_formula_unit": {"r²SCAN+rVV10": 122.0, "r²SCAN": 133.0, "PBEsol": 121.7, "LDA": 119.9, "HSE06": 145.9}, "polarisation_uC_per_cm2": {"r²SCAN+rVV10": 70.8, "r²SCAN": 71.5, "PBEsol": 70.2, "LDA": 71.4}, "steepest_slope_as_a_field_there_and_back_MV_per_cm": {"r²SCAN+rVV10": [16.5, 12.6], "r²SCAN": [17.0, 13.5], "PBEsol": [16.4, 13.2], "LDA": [17.3, 14.2]}, "reversed_state's_energy_meV_per_formula_unit": {"r²SCAN+rVV10": 14.5, "r²SCAN": 14.0, "PBEsol": 12.7, "LDA": 13.9}, "r²SCAN+rVV10": {"anions'_mean_travel_against_the_cations_A": 0.737, "effective_charge_of_an_anion_over_that_travel_e": -1.97, "images": {"charge_switched_uC_per_cm2": [0.0, 7.3, 18.4, 32.9, 52.2, 75.8, 93.5, 109.7, 123.6, 134.4, 141.6], "energy_meV_per_formula_unit": [0.0, 8.3, 42.6, 77.6, 108.4, 122.0, 111.1, 82.1, 48.8, 23.0, 14.5], "largest_force_left_eV_per_A": 0.04}}, "top": {"r²SCAN+rVV10": {"a_b_c_A": [5.135, 4.919, 5.068], "angles_deg": [89.9, 89.9, 90.0], "volume_per_cation_site_A3": 32.0, "by_element": {"Al": {"coordination": 5.2, "bond_A": 1.909, "bader_charge_e": 2.59}, "Hf": {"coordination": 6.3, "bond_A": 2.109, "bader_charge_e": 2.71}, "Zr": {"coordination": 6.2, "bond_A": 2.118, "bader_charge_e": 2.67}, "O": {"coordination": 3.1, "bond_A": 2.086, "bader_charge_e": -1.36}}, "mean_anion_shifts_from_fluorite_A": {"tetragonal_along_a": 0.372, "polar_along_c": 0.644, "antipolar_along_c": 0.643}, "mean_stress_in_the_plane_GPa": -5.3}, "gap_eV": {"r²SCAN+rVV10": 3.74, "HSE06": 4.88}}}}, "easiest_uniform_route": {"r²SCAN+rVV10": "with the layers changing roles", "r²SCAN": "with the layers changing roles", "PBEsol": "with the layers changing roles", "HSE06": "with the layers changing roles"}, "lowest_free_path_found": {"search": "PET-MAD relaxed 14 paths, towards 3 reversed states. The one that was kept, by its r²SCAN+rVV10 top, began as the route with the layers changing roles, taken as a moving front. It has 3 high summits in PET-MAD, of which r²SCAN+rVV10 refined 1.", "barrier_meV_per_formula_unit": {"r²SCAN+rVV10": 33.0, "r²SCAN": 31.4, "PBEsol": 31.8, "LDA": 32.3, "HSE06": 29.7}, "r²SCAN+rVV10": {"barrier_eV_per_cell": 1.06, "barrier_over_the_lowest_uniform_one": 0.82, "rows_of_oxygen_at_the_top": {"under a fifth of the way": 0, "on their way": 3, "over four fifths of the way": 13}}, "top": {"r²SCAN+rVV10": {"a_b_c_A": [5.135, 4.919, 5.125], "angles_deg": [90.3, 88.8, 90.0], "volume_per_cation_site_A3": 32.35, "by_element": {"Al": {"coordination": 5.1, "bond_A": 1.887, "bader_charge_e": 2.6}, "Hf": {"coordination": 6.6, "bond_A": 2.113, "bader_charge_e": 2.73}, "Zr": {"coordination": 6.5, "bond_A": 2.119, "bader_charge_e": 2.68}, "O": {"coordination": 3.3, "bond_A": 2.096, "bader_charge_e": -1.37}}, "mean_anion_shifts_from_fluorite_A": {"tetragonal_along_a": 0.312, "polar_along_c": -0.169, "antipolar_along_c": 0.172}, "mean_stress_in_the_plane_GPa": -9.9}, "gap_eV": {"r²SCAN+rVV10": 3.96, "HSE06": 5.07}}}, "changes": {"from": "Hf0.5Zr0.5O2 with Al on 6.25% of the cation sites and compensating vacancies on 1.56% of the O sites, as a (001) film at 0% biaxial strain", "the barrier to uniform reversal by the tetragonal structure, in meV per formula unit": {"r²SCAN+rVV10": 12.1, "r²SCAN": 16.1, "PBEsol": 10.3, "LDA": 6.5, "HSE06": 11.6, "methods_agree_on_the_sign": "yes"}, "the barrier to uniform reversal with the layers changing roles, in meV per formula unit": "Not compared, as the two cases' bands pass by different structures halfway.", "the barrier to uniform reversal across the cation planes, in meV per formula unit": {"r²SCAN+rVV10": -24.1, "r²SCAN": -27.8, "PBEsol": -23.2, "LDA": -19.9, "HSE06": -29.6, "methods_agree_on_the_sign": "yes"}, "the barrier on the lowest free path found, in meV per formula unit": {"methods_agree_on_the_sign": "yes among these, but there is no value in LDA", "note": "In the other case the free path's top may not be its true saddle. Its record lists a further doubt on this."}, "the polarisation that reverses by the tetragonal structure, in μC/cm²": {"r²SCAN+rVV10": 8.2, "r²SCAN": 8.8, "PBEsol": 7.3, "LDA": 5.8, "methods_agree_on_the_sign": "yes"}, "the polarisation that reverses across the cation planes, in μC/cm²": {"r²SCAN+rVV10": -1.8, "r²SCAN": -2.6, "PBEsol": -1.2, "LDA": 0.4, "methods_agree_on_the_sign": "no"}}, "r²SCAN+rVV10_structure_at_the_top_with_the_layers_changing_roles": {"cell_A": [[10.271, 0.0, 0.0], [0.0, 9.837, 0.0], [0.252, -0.002, 10.231]], "fractional_positions": {"Al": "0.9881 0.9903 0.0185; 0.2177 0.5093 0.2756", "Hf": "0.0113 0.9900 0.5293; 0.9963 0.2345 0.7795; 0.0134 0.4869 0.5242; 0.9988 0.7576 0.2635; 0.2571 0.2618 0.5245; 0.2573 0.7424 0.5118; 0.4934 0.2576 0.2833; 0.4851 0.2584 0.7881; 0.5146 0.4938 0.0348; 0.5134 0.4886 0.5311; 0.4886 0.7440 0.2746; 0.7348 0.9946 0.7712; 0.7650 0.2512 0.0285; 0.7639 0.2516 0.5261; 0.7620 0.7597 0.0273", "Zr": "0.0007 0.2454 0.2634; 0.0051 0.4991 0.0220; 0.9811 0.7448 0.7623; 0.2441 0.0074 0.2745; 0.2574 0.0157 0.7622; 0.2616 0.2764 0.0445; 0.2405 0.4990 0.7748; 0.2583 0.7532 0.0295; 0.5070 0.9934 0.0303; 0.5030 0.9930 0.5231; 0.4854 0.7514 0.7750; 0.7423 0.9935 0.2768; 0.7478 0.4944 0.2767; 0.7395 0.4876 0.7761; 0.7556 0.7520 0.5204", "O": "0.1619 0.1429 0.1556; 0.0893 0.1170 0.3902; 0.1542 0.1175 0.6304; 0.0824 0.0712 0.8793; 0.1094 0.3914 0.1554; 0.1590 0.3783 0.3975; 0.1080 0.3626 0.6530; 0.1406 0.3663 0.9021; 0.1622 0.6288 0.1483; 0.0834 0.6147 0.3790; 0.1548 0.6103 0.6289; 0.0937 0.6402 0.8905; 0.1037 0.8838 0.1060; 0.1443 0.8655 0.3878; 0.1103 0.8676 0.6590; 0.4132 0.1492 0.1308; 0.3439 0.1272 0.3929; 0.4047 0.1299 0.6456; 0.3274 0.1568 0.8855; 0.3564 0.4071 0.1713; 0.4059 0.3662 0.4209; 0.3584 0.3799 0.6589; 0.3913 0.3968 0.9095; 0.4200 0.6568 0.1070; 0.3305 0.6230 0.3634; 0.4071 0.6347 0.6225; 0.3297 0.6487 0.8700; 0.3568 0.8909 0.1489; 0.3931 0.8714 0.3966; 0.3537 0.8782 0.6387; 0.3761 0.8927 0.8948; 0.6666 0.0997 0.1171; 0.5868 0.1060 0.3714; 0.6638 0.0995 0.6156; 0.5758 0.0980 0.8675; 0.6127 0.3581 0.1529; 0.6504 0.3624 0.4020; 0.6088 0.3543 0.6527; 0.6406 0.3552 0.9043; 0.6681 0.6024 0.1187; 0.5853 0.6024 0.3737; 0.6646 0.6003 0.6207; 0.5775 0.5968 0.8657; 0.6087 0.8582 0.1484; 0.6400 0.8608 0.3964; 0.6042 0.8600 0.6464; 0.6395 0.8574 0.8975; 0.9240 0.1365 0.1060; 0.8374 0.1466 0.3649; 0.9107 0.1332 0.6265; 0.8284 0.1421 0.8663; 0.8627 0.3807 0.1480; 0.9001 0.3867 0.3968; 0.8615 0.3777 0.6496; 0.8964 0.3799 0.8982; 0.9127 0.6445 0.1209; 0.8359 0.6525 0.3602; 0.9074 0.6343 0.6171; 0.8339 0.6354 0.8746; 0.8610 0.8877 0.1466; 0.8971 0.8900 0.3967; 0.8553 0.8789 0.6473; 0.9006 0.8829 0.9015"}}, "notes_on_the_results": {"doubts": ["In LDA, the reversed state of the route with the layers changing roles relaxed to a structure nearer to the tetragonal phase. It ended 0.15 Å rms from the pure tetragonal phase, with 0 atoms over 0.7 Å from its sites, and 10% of the way to the polar phase."]}, "run_times": ["tighter r²SCAN+rVV10 relaxations of the phases in our DFT code, 6 runs (95 atoms): 49 to 106 s each on 8 vCPUs (AMD EPYC, Intel Xeon).", "one route's r²SCAN+rVV10 relaxations and elastic bands in our DFT code, with starts and steps from PET-MAD, 3 runs (95 atoms): 881 to 2,076 s each on 8 vCPUs (AMD EPYC, Intel Xeon).", "a search for paths with PET-MAD, and its r²SCAN+rVV10 saddles in our DFT code, 2 runs (95 atoms): 1,098 to 1,444 s each on 16 vCPUs (AMD EPYC).", "r²SCAN+rVV10 single points in our DFT code, with a search for lower electronic states and Bader charges (95 atoms): 2,068 s on 8 vCPUs (Intel Xeon).", "the phases, bands and saddle relaxed again in r²SCAN, in our DFT code, with steps from PET-MAD (95 atoms): 3,284 s on 8 vCPUs (Intel Xeon).", "tighter r²SCAN relaxations of the phases in our DFT code (95 atoms): 562 s on 8 vCPUs (Intel Xeon).", "r²SCAN single points in our DFT code, with a search for lower electronic states (95 atoms): 5,332 s on 8 vCPUs (Intel Xeon).", "the phases, bands and saddle relaxed again in PBEsol, in our DFT code, with steps from PET-MAD (95 atoms): 1,200 s on 8 vCPUs (AMD EPYC).", "tighter PBEsol relaxations of the phases in our DFT code (95 atoms): 542 s on 8 vCPUs (Intel Xeon).", "PBEsol single points in our DFT code, with a search for lower electronic states (95 atoms): 290 s on 8 vCPUs (AMD EPYC).", "the phases, bands and saddle relaxed again in LDA, in our DFT code, with steps from PET-MAD (95 atoms): 2,612 s on 8 vCPUs (Intel Xeon).", "tighter LDA relaxations of the phases in our DFT code (95 atoms): 389 s on 8 vCPUs (Intel Xeon).", "LDA single points in our DFT code, with a search for lower electronic states (95 atoms): 330 s on 8 vCPUs (Intel Xeon).", "HSE06 single points in our DFT code, with a search for lower electronic states (95 atoms): 2,943 s on 16 vCPUs (AMD EPYC).", "r²SCAN+rVV10 single points in our DFT code, with a search for lower electronic states and Berry phases (95 atoms): 1,920 s on 8 vCPUs (AMD EPYC).", "r²SCAN single points in our DFT code, with a search for lower electronic states and Berry phases (95 atoms): 3,166 s on 8 vCPUs (Intel Xeon).", "PBEsol single points in our DFT code, with a search for lower electronic states and Berry phases (95 atoms): 849 s on 8 vCPUs (Intel Xeon).", "LDA single points in our DFT code, with a search for lower electronic states and Berry phases (95 atoms): 537 s on 8 vCPUs (Intel Xeon).", "HSE06 single points in our DFT code, with a search for lower electronic states (95 atoms): 14 s on one H100."]}